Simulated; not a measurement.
{"material": "amorphous SiO₂/largely crystalline HfO₂ with an oxide layer of 75% Ga and 25% Eu", "family": "dipole layers between amorphous silica and largely crystalline hafnia", "design": {"dopant": "Eu", "codopant": "Ga", "share": 75}, "added_cations_1e14_per_cm2": {"Eu": 1.81, "Ga": 5.44}, "method": "Learned potentials made this structure. NEP89 quenched the two films, and PET-MAD relaxed them, and then, with every mass set to 25 u, melted the middle of the stack at 5000 K, held it at 3200 K for 4.5 ps, cooled it to 1400 K in 9 ps and then to 100 K, and relaxed it. r²SCAN in VASP at 420 eV (PAW, Γ point, dipole correction) then relaxed it for up to 12 steps, towards 0.12 eV/Å. Atoms tagged 0 stayed where the potentials put them, and those tagged 2 moved as one body. A threshold shift is the vacuum step of a blank, which is the same stack with a layer of HfO₂, less this stack's. The learned potential is poor for open 4f shells, so it melted Y in place of Eu, and only the DFT relaxation tells the two apart. There Eu is trivalent, with its 4f electrons held in the core, so their levels are left out of the gap. Our DFT code has no PAW file of Eu, Gd or Yb with 4f in the core, so VASP calculated these cells. The undoped ones are our DFT code's.", "check_against_measurements": "This method missed its check: for six elements, differences between mean shifts were 0.32 V off, where 0.25 was allowed and predicting no change gives 0.44. That supports a large change's direction, and not its size. The other quantities are unchecked. No measured shift was compared for Eu. No measured shift was compared for Ga.", "limits": "There is no silicon channel, gate metal or fixed charge, and the layer was put at the interface by hand. The potentials have no explicit long-range electrostatics. PET-MAD's energies favour large dipoles more than r²SCAN's do, so it probably exaggerates differences between layers. The slab's free faces can set its gap. The melt's height is fixed by an assumed volume for each oxide, which the added thickness mostly repeats.", "note": "This is one small glass. Its step scatters from glass to glass by 0.6 to 1.2 V, depending on the layer, so only the mean of many is a prediction. A state's shares are of its weight inside VASP's PAW spheres, and another division would give other shares.", "zero_of_the_shifts": "The blank only adds HfO₂ to HfO₂, which should shift nothing, yet its vacuum step lies 0.26 ± 0.05 V from that of the stack with no layer, for an unknown cause. So the zero of these shifts is unsure by about that much, and those from the blank were mostly more negative than the measured ones. This layer's mean shift is negative from the blank and positive from the stack with no layer, so the calculation doesn't show which way it moves a threshold.", "threshold_shift_of_all_cells_V": {"mean": -0.096, "standard_error": 0.076, "cells": 128, "mean_from_the_stack_with_no_layer": 0.169}, "r2SCAN": {"vacuum_step_hafnia_less_silica_eV": -0.924, "slab_gap_eV": 3.973, "highest_filled_state_shares": {"O": 0.92, "Si": 0.0, "Hf": 0.07, "Ga": 0.0, "Eu": 0.0}, "lowest_empty_state_shares": {"O": 0.36, "Si": 0.05, "Hf": 0.31, "Ga": 0.19, "Eu": 0.09}, "threshold_shift_V": -0.052, "largest_force_left_eV_per_angstrom": 0.23, "dopants": {"Eu": {"effective_coordination_number": 4.15, "oxygen_bond_angstrom": 2.247, "share_of_its_oxygens_on_Si": 0.5, "share_of_its_oxygens_on_Hf": 0.6}, "Ga": {"effective_coordination_number": 4.15, "oxygen_bond_angstrom": 1.874, "share_of_its_oxygens_on_Si": 0.24, "share_of_its_oxygens_on_Hf": 0.76}}, "Si_O_Si_bridges": 41, "oxygens_on_one_Si": 14, "O_O_bonds": 0}, "structure_from_the_learned_potentials": {"cell_angstrom": [10.5, 10.5, 29.0], "elements": "O O O O O O Si O Si Si Si O O O O O Si Si Si O O O O O O Si Si Si O O O Si O O O O Si O O O O Si O O O O Si Si O O Si Si O O Si O O O O O Si Si Si Si O O O Si O O O Si O O Hf O O Hf O Hf O O O Hf O Hf O O O O Hf O Hf Hf Hf Hf O O O O O O Hf O O O Hf O Hf O O O O Hf O O Hf Hf O O O Hf O O Hf O Hf O O O Hf Hf O O O Hf Hf O O O O Hf O O Ga O O Eu Ga Ga O O O O O O O O Ga Ga O Ga Eu O", "tags": "10111001101101000101001001100010000101111001000010001111001111100101010121112212222122111221211121121122211112112222121221122112211122122111222111111111111111111111", "positions_angstrom": [[8.051, 2.562, 10.056], [5.072, 6.774, 6.554], [5.356, 6.529, 10.15], [9.178, 4.49, 11.821], [1.077, 5.207, 12.512], [7.881, 7.636, 6.217], [1.552, 8.604, 6.559], [6.931, 8.491, 11.052], [4.211, 5.423, 9.841], [4.148, 9.952, 6.392], [7.367, 10.039, 11.15], [2.818, 5.742, 10.589], [2.979, 3.093, 6.461], [10.485, 2.663, 14.27], [3.766, 5.393, 8.284], [9.77, 1.144, 8.648], [4.413, 2.364, 6.693], [2.295, 9.968, 16.61], [8.202, 1.289, 9.052], [4.763, 4.021, 10.47], [1.189, 4.68, 8.043], [5.832, 3.13, 6.385], [3.795, 10.088, 12.836], [2.469, 7.542, 7.424], [9.342, 5.638, 5.496], [2.567, 5.681, 12.209], [4.532, 0.584, 11.856], [9.357, 4.074, 5.942], [6.7, 7.83, 8.408], [0.802, 9.751, 7.423], [0.15, 6.515, 10.332], [0.252, 5.694, 8.904], [4.373, 0.968, 5.844], [9.897, 6.681, 7.904], [2.63, 5.498, 5.961], [8.03, 6.356, 10.369], [3.447, 0.871, 8.846], [8.824, 10.442, 11.82], [0.499, 10.176, 10.21], [4.422, 2.122, 12.377], [9.418, 6.972, 12.72], [7.42, 2.819, 6.664], [1.883, 1.278, 8.662], [2.964, 7.097, 12.792], [0.444, 3.66, 5.854], [4.423, 2.023, 8.281], [1.805, 4.212, 6.586], [0.62, 0.262, 8.662], [5.223, 2.819, 15.496], [3.784, 10.035, 7.984], [9.432, 7.019, 6.363], [6.34, 7.835, 6.831], [3.141, 10.281, 17.962], [9.916, 4.343, 9.47], [6.762, 7.303, 9.959], [3.448, 4.413, 12.756], [8.34, 2.939, 5.256], [7.462, 1.465, 7.598], [2.91, 2.584, 17.729], [3.824, 0.558, 10.376], [4.723, 3.665, 12.066], [9.348, 6.193, 11.324], [7.098, 7.099, 16.439], [3.541, 6.37, 7.009], [8.438, 3.956, 7.34], [6.147, 0.357, 11.759], [2.795, 9.296, 5.686], [9.376, 3.354, 10.576], [5.598, 9.187, 6.266], [10.288, 2.159, 11.226], [0.24, 7.899, 5.82], [10.347, 0.506, 11.475], [7.736, 3.058, 21.725], [5.42, 0.557, 17.028], [0.019, 0.572, 14.719], [0.159, 6.396, 18.161], [7.736, 10.059, 21.726], [3.898, 1.305, 22.223], [6.006, 4.226, 12.863], [1.232, 6.554, 23.318], [7.78, 1.307, 23.683], [10.264, 6.556, 21.924], [10.264, 3.055, 21.926], [7.009, 2.699, 19.679], [2.527, 4.804, 23.694], [1.233, 3.054, 23.318], [8.644, 9.938, 18.072], [4.109, 5.202, 15.36], [7.3, 4.685, 19.852], [7.78, 4.806, 23.681], [6.487, 3.053, 23.312], [0.884, 9.285, 17.014], [9.15, 4.805, 22.21], [9.996, 8.256, 18.253], [3.187, 3.298, 19.5], [7.404, 9.654, 19.693], [0.086, 1.304, 23.738], [0.696, 0.755, 19.104], [3.513, 8.304, 20.139], [5.34, 1.303, 23.744], [6.104, 8.332, 16.486], [8.742, 7.532, 16.493], [1.233, 10.053, 23.318], [0.086, 4.805, 23.74], [2.486, 6.558, 21.737], [7.617, 2.223, 17.851], [9.879, 7.17, 14.725], [1.664, 4.603, 16.254], [5.974, 4.62, 14.784], [10.262, 10.054, 21.927], [9.105, 1.208, 15.987], [6.129, 0.728, 19.731], [5.011, 10.054, 21.931], [6.487, 6.553, 23.312], [2.527, 1.307, 23.695], [5.34, 8.303, 23.743], [2.337, 6.739, 19.469], [9.15, 1.304, 22.211], [9.749, 5.104, 14.857], [2.485, 3.059, 21.735], [7.737, 6.558, 21.725], [6.034, 6.126, 19.53], [5.139, 2.959, 18.945], [2.528, 8.306, 23.692], [3.899, 8.304, 22.221], [9.021, 8.375, 20.057], [6.823, 1.628, 15.953], [5.34, 4.804, 23.743], [7.779, 8.306, 23.68], [1.349, 7.134, 15.027], [2.138, 10.044, 19.721], [9.515, 1.298, 18.185], [0.086, 8.303, 23.74], [5.011, 3.054, 21.931], [6.309, 8.07, 19.652], [6.487, 10.053, 23.313], [9.15, 8.304, 22.21], [10.066, 3.268, 17.439], [8.725, 1.413, 20.057], [3.011, 6.798, 17.665], [5.011, 6.553, 21.929], [3.898, 4.804, 22.222], [2.485, 10.06, 21.736], [1.667, 4.648, 19.365], [9.391, 3.428, 15.718], [7.05, 6.292, 15.031], [6.437, 0.15, 14.724], [3.068, 3.037, 15.691], [2.65, 6.178, 15.986], [0.679, 4.687, 17.8], [6.625, 6.097, 17.638], [3.46, 1.264, 20.097], [7.635, 3.416, 15.252], [10.296, 9.146, 14.437], [7.57, 10.443, 9.595], [1.065, 8.355, 19.568], [1.803, 0.783, 15.664], [4.127, 5.177, 20.006], [5.247, 9.686, 15.713], [4.666, 1.073, 18.579], [3.368, 9.243, 15.575], [10.386, 4.235, 13.349], [2.224, 8.871, 13.558], [0.771, 0.322, 12.776]]}, "structure_after_r2SCAN": {"cell_angstrom": [10.5, 10.5, 29.0], "elements": "O O O O O O Si O Si Si Si O O O O O Si Si Si O O O O O O Si Si Si O O O Si O O O O Si O O O O Si O O O O Si Si O O Si Si O O Si O O O O O Si Si Si Si O O O Si O O O Si O O Hf O O Hf O Hf O O O Hf O Hf O O O O Hf O Hf Hf Hf Hf O O O O O O Hf O O O Hf O Hf O O O O Hf O O Hf Hf O O O Hf O O Hf O Hf O O O Hf Hf O O O Hf Hf O O O O Hf O O Ga O O Eu Ga Ga O O O O O O O O Ga Ga O Ga Eu O", "tags": "10111001101101000101001001100010000101111001000010001111001111100101010121112212222122111221211121121122211112112222121221122112211122122111222111111111111111111111", "positions_angstrom": [[8.041, 2.568, 10.043], [5.072, 6.774, 6.554], [5.314, 6.546, 10.146], [9.129, 4.481, 11.8], [1.002, 5.187, 12.526], [7.881, 7.636, 6.217], [1.552, 8.604, 6.559], [6.93, 8.48, 11.04], [4.17, 5.436, 9.852], [4.148, 9.952, 6.392], [7.348, 10.03, 11.135], [2.769, 5.755, 10.592], [2.979, 3.093, 6.461], [10.302, 2.654, 14.254], [3.766, 5.393, 8.284], [9.77, 1.144, 8.648], [4.413, 2.364, 6.693], [2.066, 9.846, 16.599], [8.202, 1.289, 9.052], [4.716, 4.028, 10.459], [1.189, 4.68, 8.043], [5.832, 3.13, 6.385], [3.757, 10.089, 12.833], [2.469, 7.542, 7.424], [9.342, 5.638, 5.496], [2.497, 5.648, 12.215], [4.518, 0.574, 11.856], [9.357, 4.074, 5.942], [6.7, 7.83, 8.408], [0.802, 9.751, 7.423], [0.107, 6.518, 10.331], [0.252, 5.694, 8.904], [4.373, 0.968, 5.844], [9.897, 6.681, 7.904], [2.63, 5.498, 5.961], [7.988, 6.326, 10.341], [3.447, 0.871, 8.846], [8.798, 10.458, 11.798], [0.498, 10.176, 10.212], [4.432, 2.112, 12.35], [9.329, 6.944, 12.717], [7.42, 2.819, 6.664], [1.883, 1.278, 8.662], [2.927, 7.043, 12.829], [0.444, 3.66, 5.854], [4.423, 2.023, 8.281], [1.805, 4.212, 6.586], [0.62, 0.262, 8.662], [5.004, 2.856, 15.415], [3.784, 10.035, 7.984], [9.432, 7.019, 6.363], [6.34, 7.835, 6.831], [2.897, 10.206, 17.948], [9.932, 4.328, 9.466], [6.732, 7.292, 9.956], [3.347, 4.344, 12.717], [8.34, 2.939, 5.256], [7.462, 1.465, 7.598], [2.653, 2.506, 17.723], [3.812, 0.547, 10.372], [4.671, 3.663, 12.054], [9.295, 6.176, 11.314], [6.889, 7.116, 16.54], [3.541, 6.37, 7.009], [8.438, 3.956, 7.34], [6.125, 0.335, 11.742], [2.795, 9.296, 5.686], [9.369, 3.352, 10.573], [5.598, 9.187, 6.266], [10.279, 2.149, 11.209], [0.24, 7.899, 5.82], [10.327, 0.507, 11.472], [7.341, 2.996, 21.688], [5.07, 0.651, 16.906], [-0.228, 0.56, 14.697], [-0.043, 6.375, 18.24], [7.34, 9.997, 21.689], [3.502, 1.242, 22.186], [5.904, 4.296, 12.868], [0.837, 6.492, 23.281], [7.384, 1.244, 23.646], [9.869, 6.494, 21.887], [9.868, 2.993, 21.889], [6.702, 2.656, 19.632], [2.131, 4.742, 23.657], [0.837, 2.992, 23.281], [8.37, 9.908, 18.047], [3.88, 5.22, 15.342], [7.019, 4.621, 19.852], [7.384, 4.744, 23.644], [6.091, 2.991, 23.275], [0.688, 9.114, 17.019], [8.754, 4.743, 22.173], [9.728, 8.244, 18.284], [2.911, 3.248, 19.492], [7.087, 9.619, 19.655], [-0.309, 1.242, 23.701], [0.374, 0.589, 19.02], [3.169, 8.245, 20.118], [4.944, 1.241, 23.706], [5.992, 8.433, 16.61], [8.553, 7.466, 16.556], [0.837, 9.991, 23.281], [-0.31, 4.743, 23.703], [2.09, 6.495, 21.699], [7.325, 2.182, 17.81], [9.667, 7.195, 14.747], [1.416, 4.576, 16.244], [5.749, 4.657, 14.792], [9.867, 9.992, 21.89], [8.879, 1.222, 15.965], [5.81, 0.682, 19.654], [4.615, 9.992, 21.894], [6.091, 6.491, 23.274], [2.132, 1.245, 23.658], [4.944, 8.241, 23.706], [1.982, 6.669, 19.445], [8.754, 1.242, 22.174], [9.526, 5.118, 14.871], [2.089, 2.996, 21.698], [7.342, 6.496, 21.688], [5.78, 6.122, 19.659], [4.848, 2.927, 18.934], [2.132, 8.244, 23.655], [3.503, 8.242, 22.184], [8.666, 8.316, 20.031], [6.571, 1.661, 15.918], [4.944, 4.742, 23.706], [7.383, 8.243, 23.643], [1.117, 7.121, 14.992], [1.864, 9.944, 19.687], [9.224, 1.248, 18.173], [-0.31, 8.241, 23.703], [4.615, 2.992, 21.894], [5.959, 8.074, 19.733], [6.091, 9.991, 23.276], [8.755, 8.242, 22.173], [9.795, 3.231, 17.448], [8.401, 1.363, 20.025], [2.729, 6.777, 17.678], [4.616, 6.491, 21.892], [3.502, 4.742, 22.185], [2.089, 9.998, 21.699], [1.4, 4.572, 19.347], [9.163, 3.406, 15.704], [6.768, 6.334, 15.121], [6.267, 0.149, 14.709], [2.813, 2.965, 15.639], [2.408, 6.161, 15.99], [0.408, 4.656, 17.788], [6.411, 6.163, 17.769], [3.127, 1.211, 20.077], [7.401, 3.438, 15.244], [9.969, 9.164, 14.437], [7.563, 10.44, 9.582], [0.743, 8.305, 19.62], [1.543, 0.643, 15.65], [3.827, 5.119, 20.004], [5.066, 9.68, 15.71], [4.331, 1.053, 18.516], [3.189, 9.169, 15.572], [10.267, 4.286, 13.401], [2.105, 8.872, 13.514], [0.692, 0.296, 12.806]]}, "run_times": ["melt and quench of 2 cells with the learned potential PET-MAD, 64 runs (164 atoms): 3,142 to 5,667 s each on 4 vCPUs (AMD EPYC).", "r²SCAN relaxation in VASP, 128 runs (164 atoms): 1,102 to 7,473 s each on 16 vCPUs (AMD EPYC, Intel Xeon).", "HSE06 single point in VASP, 4 runs (164 atoms): 1,458 to 1,995 s each on 16 vCPUs (AMD EPYC, Intel Xeon)."]}